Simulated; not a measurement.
{"formula": "HoAuO3", "space_group": "P2_1/m", "property": "band gap", "method": {"name": "HSE06, without phonons or spin–orbit coupling, but for the values that name the coupling", "program": "our DFT code", "known_error": "In our one test on a compound with trivalent Cu, Ag or Au, the mixed-valent AgO, HSE06's gap was a few tenths of an eV narrower than the measured one, though it often overstates other metals' gaps between d levels."}, "notes": ["If this gap lies between the filled and the empty d levels of Au, excitations within that shell can absorb light far below it.", "HSE06's band edges were sought on its k-mesh, at points where the ground state's bands lie at or near their edges, and where its own levels pointed to a narrower gap. So a place that symmetry doesn't fix is usually taken from those bands, and is only rough.", "Real 4f levels can lie within the gap, and absorb light below it.", "Coordinates of k are in the reciprocal axes of the conventional cell.", "The remaining notes are on the crystal's structure and ground state.", "Ho is calculated as trivalent, with its 4f electrons held in the core, so their moment and levels are left out. Its PAW file is pslibrary's, regenerated with an added f projector that was set by agreement with VASP.", "The ground state's values with spin–orbit coupling are our DFT code's without it, plus the changes that VASP finds in r²SCAN, since our DFT code can't add it with our PAW files that hold 4f electrons in the core."], "values": {"band_gap_eV": 2.6, "gap_type": "indirect", "valence_top_at": "zone-boundary point k = (0, 0, 0.5)", "conduction_bottom_at": "near k = (0.21, 0, −0.5)", "least_direct_gap_eV": 2.7, "least_direct_gap_at": "near k = (0.14, 0, 0.45)", "band_gap_with_spin_orbit_eV": 2.66, "least_direct_gap_with_spin_orbit_eV": 2.76}, "structure": {"cell": {"a": 3.388, "b": 6.746, "c": 5.49, "beta": 90.62}, "sites": [["Ho", "2e", 0.2642, 0.25, 0.505], ["Au", "2a", 0, 0, 0], ["O", "2e", 0.8144, 0.25, 0.1673], ["O", "4f", 0.2462, 0.5565, 0.324]], "relaxed_in": "r²SCAN", "starting_structure": "a calculated one from the Alexandria database"}, "ground_state": {"method": "r²SCAN", "program": "our DFT code", "energy_above_hull_meV_per_atom": 0, "band_gap_eV": 1.4, "band_gap_with_spin_orbit_eV": 1.46, "magnetic_order_without_4f_moments": "none"}, "notes_on_the_results": {"notes": ["The gap with spin–orbit coupling is HSE06's, plus the 0.06 eV that the coupling adds to the gap in VASP's r²SCAN on this structure. That is only an estimate. The least direct gap with it is estimated in the same way. The coupling can't be added in our DFT code, since our PAW files with 4f electrons in the core are only scalar-relativistic.", "In hindsight, the test on AgO probably shows no error of HSE06's.", "The remaining notes are on the crystal's structure and ground state.", "An estimate puts this formula's other structure higher. It rests on a stored DFT result in VASP's r²SCAN, shifted by a fit to the scale of our DFT code's r²SCAN. Only the shift depends on a structure that a learned potential relaxed."]}, "run_times": {"this_property": ["Our DFT code, HSE06 single point with band energies (10 atoms, 108 k-points, bands at 5 k-points): 2.8 min on 16 vCPUs (Intel Xeon)."]}}